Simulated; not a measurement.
{"material": "amorphous SiO₂/largely crystalline HfO₂ with an oxide layer of Ho, at 10.9×10¹⁴ cations/cm²", "family": "thinner and thicker dipole layers between amorphous silica and largely crystalline hafnia", "design": {"dopant": "Ho", "codopant": null, "share": 50, "cations": 12}, "added_cations_1e14_per_cm2": {"Ho": 10.88}, "method": "Learned potentials made this structure. NEP89 quenched the two films, and PET-MAD relaxed them, and then, with every mass set to 25 u, melted the middle of the stack at 5000 K, held it at 3200 K for 4.5 ps, cooled it to 1400 K in 9 ps and then to 100 K, and relaxed it. r²SCAN in our DFT code at 500 eV (PAW, Γ point, dipole correction) then relaxed it for up to 12 steps, towards 0.12 eV/Å. Atoms tagged 0 stayed where the potentials put them, and those tagged 2 moved as one body. The undoped stacks' and crystalline oxides' values were calculated beforehand in our DFT code, with the same PAW files. A threshold shift is the vacuum step of a blank, which is the same stack with a layer of HfO₂, less this stack's. The learned potential is poor for open 4f shells, so it melted Y in place of Ho, and only the DFT relaxation tells the two apart. There Ho is trivalent, with its 4f electrons held in the core, so their levels are left out of the gap. The blank's layer has as many cations as this one. What HSE06 adds to the blank is taken from a blank with eight. No cell was tested for whether bonds still join the silica to the hafnia.", "check_against_measurements": "At this dose the method failed its check. With La, Al and Y, mean shifts from the blank were 0.37 V off, where predicting no shift gives 0.29, though the three came out in the measured order. From the stack with no layer, which wasn't the check's zero, they were 0.20 V off. The measured values were interpolated or scaled from other doses, and the other elements and quantities are unchecked at this one. No measured shift was compared for Ho.", "limits": "There is no silicon channel, gate metal or fixed charge, and the layer was put at the interface by hand. The potentials have no explicit long-range electrostatics. PET-MAD's energies favour large dipoles more than r²SCAN's do, so it probably exaggerates differences between layers. The slab's free faces can set its gap. The melt's height is fixed by an assumed volume for each oxide, which the added thickness mostly repeats.", "note": "This is one small glass. Its step scatters from glass to glass by 0.6 to 1.2 V, depending on the layer, so only the mean of many is a prediction. A state's shares are as our DFT code divides it among the atoms, and another division would give other shares.", "caution": "Some of these results are doubtful; see the notes after them.", "zero_of_the_shifts": "The blank only adds HfO₂ to HfO₂, which should shift nothing, yet its vacuum step lies 0.41 ± 0.05 V from that of the stack with no layer, for an unknown cause. So the zero of these shifts is unsure by about that much, and those from the blank were mostly more negative than the measured ones.", "threshold_shift_of_all_cells_V": {"mean": -0.715, "standard_error": 0.075, "cells": 128, "mean_from_the_stack_with_no_layer": -0.305}, "r2SCAN": {"vacuum_step_hafnia_less_silica_eV": -1.474, "slab_gap_eV": 3.703, "highest_filled_state_shares": {"O": 0.95, "Si": 0.03, "Hf": 0.0, "Ho": 0.02}, "lowest_empty_state_shares": {"O": 0.39, "Si": 0.0, "Hf": 0.61, "Ho": 0.0}, "threshold_shift_V": -0.24, "largest_force_left_eV_per_angstrom": 0.664, "dopants": {"Ho": {"effective_coordination_number": 5.13, "oxygen_bond_angstrom": 2.247, "share_of_its_oxygens_on_Si": 0.49, "share_of_its_oxygens_on_Hf": 0.53}}, "Si_O_Si_bridges": 38, "oxygens_on_one_Si": 20, "O_O_bonds": 0}, "structure_from_the_learned_potentials": {"cell_angstrom": [10.5, 10.5, 31.0], "elements": "O Si Si O O Si Si O O Si O O O O O O Si Si O O O O O Si O O O O O Si O O Si Si Si O O O O O Si O Si O O Si O Si O O O O O O Si Si Si O Si O Si O O O O O Si Si Si O O O O O O O Hf O O Hf Hf O Hf O Hf O O Hf O O O Hf O O Hf O Hf O O Hf O O O O Hf O O O Hf Hf O O O Hf O Hf O Hf O O O Hf O Hf O Hf O O O Hf O O Hf O O Hf O Hf O O O Hf O O Ho O O Ho O Ho Ho O O O O Ho Ho O O Ho O O Ho Ho O Ho O O Ho O O O O Ho", "tags": "011101101001001000001100111100000101100011010011010001100011010011011000122121121211212112122221111211222212211222212111211221121211122122112122111111111111111111111111111111", "positions_angstrom": [[3.617, 1.126, 7.608], [10.288, 4.437, 14.834], [4.196, 2.611, 17.416], [7.986, 2.49, 12.267], [2.63, 7.328, 5.781], [4.408, 8.351, 12.73], [2.801, 1.402, 11.667], [6.095, 4.151, 6.018], [4.887, 7.278, 11.585], [1.507, 3.139, 6.404], [9.418, 0.23, 6.235], [1.873, 8.198, 10.225], [2.141, 4.634, 6.165], [0.182, 6.115, 6.227], [6.235, 3.094, 10.464], [10.441, 2.784, 6.071], [6.279, 2.517, 6.208], [1.749, 6.162, 6.557], [7.219, 9.412, 7.086], [8.988, 1.961, 8.158], [6.964, 4.992, 15.161], [1.473, 2.086, 12.291], [2.459, 2.173, 5.507], [8.832, 9.543, 7.187], [8.564, 4.498, 10.502], [5.194, 9.667, 12.342], [6.896, 4.844, 12.529], [2.647, 10.304, 11.563], [9.32, 8.074, 6.791], [2.61, 7.685, 8.877], [4.846, 8.746, 6.548], [6.202, 2.205, 7.807], [6.778, 5.261, 7.008], [5.345, 8.98, 15.549], [9.443, 6.507, 7.163], [9.913, 0.967, 10.622], [10.264, 7.923, 15.57], [1.699, 2.822, 7.999], [9.465, 6.393, 8.794], [7.808, 2.2, 5.756], [1.803, 8.96, 11.67], [1.85, 6.676, 17.054], [3.26, 8.761, 6.324], [6.836, 6.389, 10.154], [5.09, 1.649, 5.492], [9.194, 1.832, 6.533], [2.957, 1.75, 10.106], [7.62, 5.59, 13.818], [9.324, 9.931, 8.686], [9.104, 7.104, 11.177], [3.969, 6.852, 9.19], [2.619, 8.9, 7.802], [6.53, 4.688, 8.508], [7.468, 0.481, 10.139], [7.45, 3.782, 11.453], [3.077, 2.262, 8.635], [6.088, 8.315, 7.454], [6.265, 6.781, 6.964], [8.488, 6.096, 10.134], [10.418, 2.842, 14.548], [3.602, 1.123, 5.977], [3.445, 2.813, 16.044], [8.343, 5.433, 6.664], [1.749, 6.509, 8.164], [9.214, 5.132, 13.862], [5.062, 6.014, 17.61], [5.746, 3.326, 8.885], [8.869, 0.907, 9.409], [5.404, 7.159, 10.05], [5.972, 8.356, 9.087], [3.092, 10.142, 5.474], [4.138, 3.494, 8.735], [4.178, 9.682, 21.179], [0.273, 7.89, 23.502], [0.322, 9.642, 25.457], [9.597, 3.133, 20.623], [1.688, 9.64, 23.982], [6.65, 6.106, 21.882], [3.712, 1.321, 18.331], [6.936, 2.633, 24.001], [8.094, 6.266, 20.19], [5.525, 0.888, 23.512], [10.187, 3.795, 18.178], [6.759, 2.612, 21.87], [9.528, 4.384, 25.093], [1.456, 4.21, 19.529], [8.38, 9.638, 25.522], [0.36, 4.59, 21.313], [9.927, 4.696, 16.442], [8.048, 4.383, 23.714], [1.866, 0.803, 19.944], [6.936, 6.134, 24.0], [3.123, 9.638, 25.517], [8.382, 6.137, 25.522], [1.687, 2.639, 23.98], [9.229, 8.233, 20.118], [0.425, 7.764, 21.303], [8.343, 2.884, 18.109], [6.61, 7.815, 20.065], [6.94, 9.635, 23.996], [1.524, 2.817, 21.782], [1.139, 9.528, 21.88], [5.566, 2.633, 25.473], [5.521, 4.383, 23.514], [1.686, 6.14, 23.982], [2.802, 7.89, 23.698], [4.466, 9.042, 16.928], [8.051, 7.885, 23.709], [9.526, 7.886, 25.092], [5.498, 4.41, 21.421], [7.702, 6.557, 18.152], [5.522, 7.879, 23.514], [8.381, 2.633, 25.526], [9.529, 0.887, 25.091], [5.567, 6.132, 25.473], [0.394, 0.625, 16.471], [0.271, 4.389, 23.501], [5.266, 0.806, 21.459], [1.012, 9.611, 17.577], [4.223, 5.867, 20.932], [0.324, 2.639, 25.458], [2.692, 2.577, 19.829], [8.957, 0.696, 20.168], [4.27, 4.387, 25.095], [5.566, 9.636, 25.464], [5.947, 7.756, 17.984], [0.728, 2.214, 17.65], [2.805, 0.888, 23.696], [9.483, 6.108, 21.67], [4.27, 7.886, 25.095], [9.841, 5.537, 19.252], [4.244, 7.921, 19.307], [7.807, 2.477, 20.062], [2.801, 4.392, 23.698], [0.322, 6.137, 25.459], [7.734, 9.658, 20.059], [0.276, 0.893, 23.5], [4.271, 0.886, 25.093], [8.984, 0.297, 16.006], [6.924, 4.422, 19.92], [8.053, 0.886, 23.706], [5.006, 7.762, 21.269], [3.124, 2.639, 25.509], [3.124, 6.14, 25.514], [1.669, 7.157, 14.966], [5.809, 2.634, 17.195], [6.746, 9.77, 21.856], [9.92, 1.405, 12.798], [1.576, 6.15, 21.86], [2.85, 9.648, 18.829], [8.984, 9.182, 11.112], [4.03, 1.868, 12.606], [4.536, 8.155, 14.374], [1.294, 5.033, 14.534], [6.405, 0.956, 19.797], [7.087, 0.85, 16.916], [0.004, 7.549, 17.816], [0.341, 9.227, 12.247], [4.274, 2.635, 21.108], [0.276, 0.985, 21.31], [1.426, 0.694, 14.858], [2.722, 8.096, 12.76], [2.282, 2.645, 14.306], [6.318, 0.917, 12.035], [7.206, 9.56, 18.164], [3.12, 5.992, 18.733], [6.093, 10.38, 15.189], [6.606, 8.044, 16.032], [6.778, 4.71, 17.183], [7.592, 7.18, 13.635], [3.806, 3.787, 18.525], [8.279, 10.244, 12.915], [1.478, 7.743, 19.584], [8.354, 8.812, 14.714]]}, "structure_after_r2SCAN": {"cell_angstrom": [10.5, 10.5, 31.0], "elements": "O Si Si O O Si Si O O Si O O O O O O Si Si O O O O O Si O O O O O Si O O Si Si Si O O O O O Si O Si O O Si O Si O O O O O O Si Si Si O Si O Si O O O O O Si Si Si O O O O O O O Hf O O Hf Hf O Hf O Hf O O Hf O O O Hf O O Hf O Hf O O Hf O O O O Hf O O O Hf Hf O O O Hf O Hf O Hf O O O Hf O Hf O Hf O O O Hf O O Hf O O Hf O Hf O O O Hf O O Ho O O Ho O Ho Ho O O O O Ho Ho O O Ho O O Ho Ho O Ho O O Ho O O O O Ho", "tags": "011101101001001000001100111100000101100011010011010001100011010011011000122121121211212112122221111211222212211222212111211221121211122122112122111111111111111111111111111111", "positions_angstrom": [[3.617, 1.126, 7.608], [10.692, 4.497, 14.551], [4.834, 2.976, 16.926], [8.02, 2.524, 12.248], [2.63, 7.328, 5.781], [4.523, 8.43, 12.517], [2.74, 1.414, 11.608], [6.095, 4.151, 6.018], [4.989, 7.208, 11.564], [1.507, 3.139, 6.404], [9.418, 0.23, 6.235], [1.887, 8.231, 10.229], [2.141, 4.634, 6.165], [0.182, 6.115, 6.227], [6.25, 3.132, 10.469], [10.441, 2.784, 6.071], [6.279, 2.517, 6.208], [1.749, 6.162, 6.557], [7.219, 9.412, 7.086], [8.988, 1.961, 8.158], [7.441, 4.946, 15.066], [1.496, 2.229, 12.235], [2.459, 2.173, 5.507], [8.832, 9.543, 7.187], [8.605, 4.491, 10.433], [5.1, 9.727, 11.859], [7.056, 4.924, 12.48], [2.388, 10.36, 11.728], [9.32, 8.074, 6.791], [2.61, 7.685, 8.877], [4.846, 8.746, 6.548], [6.202, 2.205, 7.807], [6.778, 5.261, 7.008], [5.633, 9.502, 15.059], [9.443, 6.507, 7.163], [9.984, 0.961, 10.606], [10.816, 8.041, 15.308], [1.699, 2.822, 7.999], [9.465, 6.393, 8.794], [7.808, 2.2, 5.756], [1.781, 8.908, 11.709], [2.425, 7.005, 16.752], [3.26, 8.761, 6.324], [6.842, 6.349, 10.087], [5.09, 1.649, 5.492], [9.194, 1.832, 6.533], [2.912, 1.595, 10.033], [7.986, 5.561, 13.703], [9.324, 9.931, 8.686], [9.035, 7.148, 11.139], [3.969, 6.852, 9.19], [2.619, 8.9, 7.802], [6.53, 4.688, 8.508], [7.514, 0.534, 10.136], [7.496, 3.808, 11.406], [3.077, 2.262, 8.635], [6.088, 8.315, 7.454], [6.265, 6.781, 6.964], [8.487, 6.097, 10.106], [10.808, 2.87, 14.582], [3.602, 1.123, 5.977], [4.117, 3.37, 15.574], [8.343, 5.433, 6.664], [1.749, 6.509, 8.164], [9.542, 4.967, 13.527], [5.591, 6.564, 17.154], [5.746, 3.326, 8.885], [8.902, 0.932, 9.412], [5.429, 7.13, 10.004], [5.972, 8.356, 9.087], [3.092, 10.142, 5.474], [4.138, 3.494, 8.735], [4.771, 10.141, 20.806], [0.861, 8.373, 23.067], [0.909, 10.125, 25.022], [10.234, 3.642, 20.124], [2.275, 10.123, 23.547], [7.255, 6.588, 21.444], [4.181, 1.762, 17.816], [7.524, 3.116, 23.566], [8.679, 6.757, 19.748], [6.113, 1.371, 23.077], [10.757, 4.279, 17.846], [7.36, 3.119, 21.448], [10.116, 4.867, 24.658], [2.131, 4.728, 19.108], [8.968, 10.12, 25.087], [0.997, 5.062, 20.896], [10.527, 5.094, 16.067], [8.635, 4.866, 23.279], [2.578, 1.237, 19.604], [7.524, 6.617, 23.565], [3.711, 10.121, 25.082], [8.97, 6.62, 25.087], [2.275, 3.122, 23.544], [9.826, 8.693, 19.668], [1.02, 8.244, 20.867], [8.911, 3.456, 17.766], [7.21, 8.312, 19.606], [7.527, 10.118, 23.561], [2.116, 3.292, 21.354], [1.706, 10.009, 21.456], [6.154, 3.116, 25.038], [6.108, 4.866, 23.079], [2.274, 6.623, 23.547], [3.39, 8.373, 23.263], [4.955, 9.599, 16.537], [8.639, 8.368, 23.274], [10.114, 8.369, 24.657], [6.085, 4.883, 20.996], [8.19, 6.99, 17.698], [6.11, 8.362, 23.079], [8.969, 3.116, 25.091], [10.116, 1.37, 24.656], [6.155, 6.615, 25.038], [0.833, 1.117, 16.156], [0.859, 4.872, 23.066], [5.833, 1.274, 21.036], [1.372, 10.071, 17.311], [4.839, 6.36, 20.495], [0.911, 3.122, 25.023], [3.306, 3.037, 19.322], [9.571, 1.167, 19.821], [4.857, 4.87, 24.66], [6.154, 10.119, 25.028], [6.513, 8.265, 17.539], [1.28, 2.631, 17.437], [3.392, 1.371, 23.261], [10.081, 6.565, 21.221], [4.857, 8.369, 24.66], [10.446, 6.076, 18.8], [4.849, 8.44, 18.872], [8.425, 2.912, 19.647], [3.388, 4.875, 23.263], [0.91, 6.62, 25.024], [8.326, 10.15, 19.623], [0.863, 1.376, 23.065], [4.859, 1.369, 24.658], [9.502, 0.565, 15.303], [7.484, 4.893, 19.496], [8.641, 1.369, 23.271], [5.626, 8.27, 20.842], [3.712, 3.122, 25.074], [3.712, 6.623, 25.079], [2.07, 7.081, 14.689], [6.439, 2.774, 16.768], [7.328, 10.202, 21.429], [9.914, 1.558, 12.754], [2.178, 6.636, 21.435], [3.359, 10.107, 18.336], [9.068, 9.216, 10.99], [4.065, 1.889, 12.418], [4.869, 8.402, 14.12], [1.683, 5.024, 14.078], [7.01, 1.398, 19.434], [7.512, 0.963, 16.128], [0.603, 7.972, 17.506], [0.312, 8.936, 12.342], [4.865, 3.104, 20.644], [0.926, 1.457, 20.874], [2.21, 1.009, 14.91], [2.861, 8.106, 12.697], [2.744, 2.88, 14.047], [6.329, 0.927, 12.053], [7.814, 10.069, 17.732], [3.746, 6.466, 18.375], [6.07, 10.929, 14.444], [7.107, 8.943, 15.546], [7.138, 5.006, 17.063], [8.029, 7.15, 13.671], [4.609, 4.212, 18.062], [8.393, 10.274, 12.735], [2.123, 8.211, 19.192], [9.048, 8.82, 14.326]]}, "notes_on_the_results": {"known_limit": "Where our DFT code holds a lanthanide's 4f shell in the core, it uses pslibrary's PAW files with an added f projector. That projector was set by agreement with VASP, so a repeat in VASP isn't wholly independent. "}, "run_times": ["melt and quench of 2 cells with the learned potential PET-MAD, 64 runs (174 atoms): 2,765 to 5,926 s each on 4 vCPUs (AMD EPYC, Intel Xeon).", "r²SCAN relaxation in our DFT code, 128 runs (174 atoms): 174 to 1,104 s each on 16 vCPUs (AMD EPYC, Intel Xeon).", "HSE06 single point in our DFT code, 4 runs (174 atoms): 585 to 1,023 s each on 16 vCPUs (AMD EPYC, Intel Xeon)."]}